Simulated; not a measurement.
{"formula": "SiO2", "space_group": "I-42d", "property": "core-level binding energy in X-ray photoemission", "of": {"line": "Si 2p3/2"}, "method": {"name": "HSE06 without the valence electrons' spin–orbit coupling, with a core electron taken out of one atom in a supercell of 48 atoms, and the valence electrons relaxed (ΔSCF)", "program": "dft", "known_error": "In our tests without moments, this calculation in HSE06 missed 25 measured lines of B to Ti by 0.45 eV on average, mostly on the low side."}, "notes": ["The hole leaves the supercell charged. The DFT code adds 1.08 eV for its periodic images, with the electrons' permittivity of 2.1 to 2.2 that it gives in r²SCAN.", "Counted from the valence band's top, an energy tells as much of that top as of the atom's charge, and a spectrum that is counted from the Fermi level would lie higher.", "The energies are the calculation's own, with no measured line to set their scale. In the supercell, the DFT code's search for a lower state of the electrons was off. Satellites, vibrations and surfaces are left out.", "The remaining notes are on the crystal's structure and ground state.", "A real form can lie above another if it is made at high pressure or temperature. DFT can also misrank two forms, as r²SCAN puts rutile above anatase, and hcp Co above bcc.", "The gap in r²SCAN is typically 20 to 30% too narrow, by our tests."], "caution": "The crystal's structure or ground state is in some doubt; see the notes after the results.", "values": {"binding_energy_from_the_valence_band_top_eV": 98.87, "counted_from": "the valence band's top"}, "structure": {"cell": {"a": 4.951, "c": 7.315}, "sites": [["Si", "4a", 0, 0, 0], ["O", "8d", 0.0972, 0.25, 0.125]], "relaxed_in": "r²SCAN", "starting_structure": "a calculated one from the Materials Project"}, "ground_state": {"method": "r²SCAN", "program": "dft", "energy_above_hull_meV_per_atom": 6, "magnetic_order": "none"}, "notes_on_the_results": {"notes": ["The same calculation in plain r²SCAN gives 101.47 eV. Part of that difference is the core's own, and alike in all of the element's crystals.", "The remaining notes are on the crystal's structure and ground state.", "The crystal lies 6 meV per atom above another structure of this formula, a measured one (COD 9005017) in space group P3_221."]}, "run_times": {"this_property": ["HSE06 single point (6 atoms, 4×4×4 k-mesh): 8 s on 16 vCPUs (AMD EPYC).", "r²SCAN DFPT permittivity and Born charges with their ground state (6 atoms, 5×5×5 k-mesh, further k-points of its own for the field's response): 9 s on 4 vCPUs (AMD EPYC).", "pydefect, image-charge correction: 2 s on 4 vCPUs (Intel Xeon).", "HSE06 ΔSCF core-level binding energy from a ground state and a spin-polarised core-hole run (48 atoms, 2×2×2 k-mesh): 7.5 min on 16 vCPUs (AMD EPYC).", "r²SCAN single point (6 atoms, 4×4×4 k-mesh): 6 s on 4 vCPUs (AMD EPYC).", "r²SCAN ΔSCF core-level binding energy from a ground state and a spin-polarised core-hole run (48 atoms, 2×2×2 k-mesh): 19 s on 16 vCPUs (AMD EPYC).", "Together these used 2.2 vCPU-hours."]}}